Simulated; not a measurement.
{"formula": "LiYPt2Ga2", "space_group": "P-3m1", "property": "electric field gradients and quadrupole couplings", "method": {"name": "r²SCAN", "program": "dft", "known_error": "These runs use's own PAW data, which differ from the ground state's."}, "notes": ["The gradients are for atoms at rest. Vzz is the tensor's principal value of largest size. A coupling is the size of eQVzz/h, for the isotope's tabulated quadrupole moment Q (Stone, IAEA, INDC(NDS)-0833, 2021).", "Spin–orbit coupling is left out, which can move the gradients at and beside Pt. In our tests it moved some heavy elements' by next to nothing, and Bi's in Bi₂Se₃ by over half.", "We haven't compared a gradient at Pt with measurement, so the known error doesn't cover it."], "caution": "Some of these results are doubtful; see the notes after them.", "structure": {"cell": {"a": 4.334, "c": 6.446}, "sites": [["Li", "1a", 0, 0, 0], ["Y", "1b", 0, 0, 0.5], ["Pt", "2d", "1/3", "2/3", 0.222], ["Ga", "2d", "1/3", "2/3", 0.815]], "relaxed_in": "r²SCAN", "starting_structure": "a calculated one from the Alexandria database"}, "values": {"sites": {"Li": {"Vzz_1e21_V_per_m2": 0.02}, "Y": {"Vzz_1e21_V_per_m2": -3.09, "asymmetry": 0.0}, "Pt": {"Vzz_1e21_V_per_m2": 23.9, "asymmetry": 0.0, "Vzz_axis": "along c (towards a neighbouring Ga)"}, "Ga": {"Vzz_1e21_V_per_m2": 8.94, "asymmetry": 0.0, "isotope": "69Ga", "quadrupole_coupling_size_MHz": 37.0, "highest_NQR_line_MHz": 18.5}}}, "ground_state": {"method": "r²SCAN", "program": "dft", "energy_above_hull_meV_per_atom": 0, "magnetic_order": "none"}, "notes_on_the_results": {"notes": ["By Löwdin's projections in the DFT code, Pt's d orbitals hold 9.06 electrons, and dxy + dx²−y² − (dxz + dyz)/2 − dz² is −0.03, with z along the axis of Vzz. These counts move charge from anions to cations, so they compare only between sites with like neighbours, and to about 0.03 electron. A positive imbalance makes Vzz more positive, but uneven p orbitals, which aren't counted, often outweigh it.", "The gradient at Pt is what is left of large parts that cancel.", "At Li, Y and Ga, a coarser mesh of k-points may change the gradient by up to a quarter, or by 0.04 × 10²¹ V/m² where it is small.", "At Li the asymmetry comes out as 0.00, and 7Li's coupling and highest NQR line as 0.016 and 0.008 MHz. Only Vzz is given as a value, and it shows only that the gradient is near zero, since in a metal so small a one may be mostly the k-mesh's noise."]}, "run_times": {"this_property": ["r²SCAN single point with electric field gradients (6 atoms, 4,500 k-points): 2.2 min on 4 vCPUs (Intel Xeon).", "r²SCAN single point with electric field gradients on a coarser k-mesh as a check (6 atoms, 2,250 k-points): 49 s on 4 vCPUs (Intel Xeon).", "r²SCAN single point (6 atoms, 972 k-points): 24 s on 4 vCPUs (Intel Xeon).", "Together these used 14 vCPU-minutes."]}}